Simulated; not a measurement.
{"formula": "Ca2MnCrN4", "space_group": "Pmmn", "property": "orbital make-up of the electronic states", "method": {"name": "r²SCAN, with Löwdin's projections of the states", "program": "our DFT code", "known_error": "In our tests on 61 crystals, our DFT code and VASP agreed within 0.05 eV on a centre and 1 point on a share nine times in ten, but another choice of orbitals often changes a share by 10 to 60% of itself, and typically moves a centre by 0.1 eV, or by 0.3 for an early metal's d and 0.7 for a metal's p."}, "notes": ["Our DFT code projects the states on free atoms' orbitals, made orthogonal by Löwdin's method, and our own script averages over energy, so counts and shares are approximate.", "A shell's centre is the mean energy of the middle 80% of its filled states, over all its element's atoms, and its marks are the means around their 10% and 90% points. Its count includes its share of the bonds, so a formally empty shell has one too.", "What a shell has below the lowest energy that is counted, as in the 2s bands of N, O and F, is left out, so its count can be short.", "Energies are from the Fermi level, and states are counted down to −12 eV. A shell may have gaps between its marks, so its centre is a mean and needn't be a level. Weight in a distant band can pull a mark far out, and the centre too.", "Densities of states are of both spins, and are converged to about 5%, except beside narrow peaks and in dips. Those at the Fermi level are averaged over about 0.1 eV, so beside a steep edge they take in its tail.", "The rest of the states lies in shells that aren't named, such as most elements' outer s, or in no orbital, as between the atoms. Most metals' empty p shells aren't projected on, so their neighbours' counts and shares take in part of that weight.", "The empty d shell of Ca is projected on for the shares, and not for the counts.", "The d shell of Ca is wide enough to take in part of the neighbours' states, so its weight at the Fermi level can be too high.", "The remaining notes are on the crystal's structure and ground state.", "r²SCAN can give a metal moments that are too large, or that the real one lacks, and can choose the wrong order."], "caution": "The crystal's structure or ground state is in some doubt; see the notes after the results.", "structure": {"origin_choice": 2, "cell": {"a": 5.526, "b": 6.746, "c": 5.696}, "sites": [["Ca", "4e", 0.25, 0.497, 0.2302], ["Mn", "2a", 0.25, 0.25, 0.7675], ["Cr", "2b", 0.25, 0.75, 0.7974], ["N", "4e", 0.25, 0.5273, 0.6423], ["N", "4f", -0.0051, 0.25, 1.0107]], "relaxed_in": "r²SCAN", "starting_structure": "a calculated one from the Alexandria database"}, "values": {"filled_shells": {"Mn 3d": {"electrons_per_atom": 5.3, "centre_eV": -3.15, "lower_mark_eV": -5.3, "upper_mark_eV": -0.9}, "Cr 3d": {"electrons_per_atom": 4.3, "centre_eV": -4.6, "lower_mark_eV": -5.6, "upper_mark_eV": -1.9}, "N 2p": {"electrons_per_atom": 4.3, "centre_eV": -3.77, "lower_mark_eV": -5.5, "upper_mark_eV": -1.4}}, "states_at_the_fermi_level_per_eV_per_atom": 0.053, "mean_states_per_eV_per_atom_in_ranges_from_the_fermi_level": {"−1.5 to 0 eV": 0.34, "−0.3 to 0 eV": 0.1, "0 to 0.3 eV": 0.091, "0 to 1.5 eV": 0.36}, "shares_at_the_fermi_level_percent": {"N 2p": 30, "Mn 3d": 27, "Cr 3d": 25, "Ca 3d": 8, "the rest": 10}, "states_at_the_fermi_level_per_eV_per_atom_of_its_element": {"Ca 3d": 0.017, "Mn 3d": 0.11, "Cr 3d": 0.11, "N 2p": 0.031}}, "ground_state": {"method": "r²SCAN", "program": "our DFT code", "energy_above_hull_meV_per_atom": 81, "magnetic_order": "antiferromagnetic"}, "notes_on_the_results": {"notes": ["Within 1.5 eV of the Fermi level the density of states, per eV and atom and averaged over about 0.1 eV, is highest (0.81) at −1.00 eV. It stays above half of that from −1.68 to −0.78 eV, which reaches beyond those 1.5 eV. Within 1.5 eV of the Fermi level it is lowest (0.049) at +0.05 eV.", "The remaining notes are on the crystal's structure and ground state.", "The ground state's bands, in r²SCAN, touch or overlap only slightly, and that functional can close a real gap."]}, "run_times": {"this_property": ["Our DFT code, r²SCAN single point with density of states, 2 runs (16 atoms, 252 k-points, 1,440-point k-mesh for the density of states, spin-polarised): 2.6 min each on 16 vCPUs (AMD EPYC).", "Of these, the runs added for the analysis of the shells (methods run: r²SCAN) used 42 vCPU-minutes.", "Of these, the runs added for the analysis of the Fermi level (methods run: r²SCAN) used 42 vCPU-minutes.", "A calculation may also rest on runs that weren't added for it."]}}